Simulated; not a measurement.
{"material": "amorphous Ge₁₅S₅₀Te₃₅", "nominal_atomic_percent": {"Ge": 15.0, "S": 50.0, "Te": 35.0}, "how_its_cells_were_made": "A learned potential (a NEP) cooled 6 melts of about 100 atoms (starting temperature 1200 K) at 0.7 K/ps, under 0.3 GPa, and another, PET-MAD, annealed them. VASP, in r²SCAN+rVV10 without spin, then relaxed each glass's atoms and volume at 0 K. The melts were cooled under a load, which was chosen to bring six trial glasses near their measured densities. So fast a quench leaves more disorder than a real glass has, and the composition may really crystallise or unmix.", "cell": "Number 2 of 6. One cell's values scatter about the glass's.", "atoms_in_the_cell": {"Ge": 15, "S": 50, "Te": 35}, "structure": {"method": "A learned potential's quench, last relaxed in r²SCAN+rVV10 by our DFT code.", "cubic_cell_side_angstrom": 14.38, "positions_angstrom": {"Ge": [[10.18, 5.95, 9.09], [4.91, 12.77, 13.95], [1.11, 3.62, 4.7], [2.6, 11.45, 0.9], [8.39, 4.28, 11.41], [6.41, 3.22, 13.94], [3.6, 1.31, 12.86], [1.75, 11.37, 4.14], [5.1, 6.14, 1.11], [13.83, 3.85, 7.75], [13.77, 12.28, 1.96], [2.56, 5.1, 2.17], [11.88, 3.21, 5.23], [9.72, 3.8, 0.07], [7.07, 7.27, 10.47]], "S": [[6.69, 7.63, 1.64], [4.27, 13.72, 12.02], [10.23, 3.97, 10.17], [7.86, 3.28, 1.28], [2.67, 10.04, 2.61], [3.66, 13.39, 1.31], [6.06, 11.56, 2.86], [3.89, 3.04, 11.49], [1.51, 0.85, 13.58], [1.34, 5.73, 3.95], [5.82, 10.66, 10.44], [4.74, 4.69, 2.72], [7.51, 10.34, 3.74], [12.05, 13.55, 1.4], [0.54, 11.74, 0.08], [1.12, 6.96, 11.12], [9.35, 7.58, 4.29], [9.18, 5.5, 13.11], [13.64, 2.42, 4.06], [9.04, 5.43, 7.22], [5.47, 5.18, 13.48], [10.58, 1.86, 13.68], [0.09, 10.21, 5.1], [1.63, 3.3, 1.39], [5.94, 6.66, 5.73], [12.25, 13.09, 5.53], [6.59, 9.87, 5.48], [13.51, 1.85, 11.08], [1.52, 3.72, 6.9], [6.59, 8.0, 12.52], [13.19, 1.66, 7.68], [11.3, 1.85, 6.9], [3.36, 12.12, 5.45], [5.44, 5.03, 6.78], [3.0, 6.9, 0.87], [7.11, 13.04, 14.24], [4.89, 1.76, 0.27], [4.38, 1.98, 5.9], [9.25, 7.66, 10.2], [4.05, 10.68, 13.75], [5.97, 3.23, 5.71], [7.57, 2.36, 12.2], [12.59, 5.03, 6.26], [0.86, 13.25, 3.31], [1.94, 8.5, 12.14], [9.95, 3.25, 4.13], [13.76, 4.66, 9.75], [6.67, 5.11, 10.22], [2.99, 12.99, 8.85], [11.48, 4.42, 1.26]], "Te": [[7.64, 10.13, 12.11], [3.76, 2.42, 9.13], [14.28, 12.3, 10.91], [7.84, 2.04, 8.32], [8.23, 7.64, 6.56], [5.68, 8.82, 8.84], [0.84, 9.5, 8.37], [12.58, 6.99, 8.93], [11.36, 8.85, 7.08], [1.98, 13.67, 6.77], [8.2, 6.1, 2.86], [7.24, 13.55, 2.24], [2.39, 10.34, 10.45], [2.1, 7.21, 7.32], [9.85, 0.5, 9.61], [5.79, 0.4, 9.01], [13.09, 9.96, 3.11], [10.56, 1.05, 3.2], [12.24, 2.01, 1.14], [0.25, 2.82, 13.1], [10.46, 11.81, 4.69], [7.1, 11.71, 7.34], [13.26, 8.1, 13.78], [1.39, 0.19, 9.92], [10.74, 11.05, 8.62], [12.32, 14.21, 11.79], [9.43, 9.9, 0.37], [11.36, 11.38, 13.45], [10.99, 7.62, 0.93], [12.08, 9.37, 11.63], [2.93, 6.12, 9.71], [8.09, 12.89, 10.14], [8.35, 13.44, 5.67], [2.99, 2.09, 3.77], [12.94, 12.48, 7.88]]}}, "density": {"method": "The volume that VASP's r²SCAN+rVV10 gave after the learned potential's quench.", "known_error": "It was about 4% under the measured density in 32 chalcogenide glasses and films.", "g_per_cm3": 4.0}, "thermal_conductivity": {"method": "Calculated by the harmonic theory of Allen and Feldman, in r²SCAN+rVV10 without spin, by our plane-wave PAW DFT code. That relaxed the cell's atoms again at its volume, to 0.003 eV/Å, and found its force constants by perturbation theory, at 300 eV and Γ. They were interpolated to 4×4×4 wavevectors. The long-ranged forces of the Born charges are left out in this cell, where the filled and empty levels at that k-point, which may be a defect's, lie within 0.5 eV, and the levels there are smeared by 0.05 eV. A mode's diffusivity sums its couplings to the others by the heat flux, and we gave that sum's delta function a Gaussian's standard deviation of 0.46 meV, which is four spacings of the lower half of the modes. The modes have Bose–Einstein statistics, and the structure is frozen at every temperature. Anharmonicity, the long free paths of sound waves, any electrons' heat and a film's interfaces are left out.", "known_error": "It usually reads low, and it failed its check on changes. For about 35 chalcogenide glasses and films at room temperature, it gave a median of about 0.75 of the measured value, and 0.6 to 1.15 for eight in ten. Most bulk selenides read about 0.7, as did Ge₂Sb₂Te₅, the best-measured film, while one laboratory's films and two Te-rich glasses mostly read high. It followed the changes among bulk Ge–Ga–Se glasses, but among like tellurides it did worse than assuming none. Other temperatures are unchecked, and many such glasses soften or crystallise below 600 K.", "at_300_k_w_per_m_k": 0.129, "along_x_y_and_z_at_300_k_w_per_m_k": [0.134, 0.111, 0.142], "by_temperature_w_per_m_k": {"100 K": 0.117, "150 K": 0.124, "200 K": 0.127, "250 K": 0.128, "300 K": 0.129, "400 K": 0.13, "500 K": 0.13, "600 K": 0.131}}, "run_times": ["r²SCAN+rVV10 relaxation, perturbation theory and Allen–Feldman sums in our DFT code (100 atoms): 663 s on 16 vCPUs (AMD EPYC)."]}